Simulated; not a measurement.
{"formula": "Ni8GeP2", "space_group": "Immm", "property": "relaxed structure and formation energy", "method": {"name": "r²SCAN", "program": "dft", "known_error": "On alloys and other crystals with few anions or none in our tests, it missed measured formation enthalpies by 0.05 eV per atom and volumes by 1.5% on average. Its competing phases and elements may have used any of our builds. Put on one zero, their energies agreed within 0.13 meV per atom in nine of ten, but about one magnetic run in fifty ended in another state."}, "notes": ["A learned potential took the relaxation's first steps, and DFT finished it. No distortion of lower symmetry was looked for, except any that an order of spins or orbitals brings, so the crystal may be unstable against one.", "The hull is built from a list of measured and predicted phases of these elements, in the same method. Most of those were relaxed by a learned potential and then loosely by DFT, which in a few left the potential's cell as it was.", "In our tests the cohesive energies of 22 transition metals missed by 0.4 eV per atom on average, and a compound carries its elements' errors in proportion.", "The states at the Fermi level are averaged over about 0.1 eV.", "A label such as Ni1 counts that element's sites, in the structure's order.", "The formation energy is relative to ferromagnetic fcc Ni, diamond Ge and black P (measured enthalpies usually start from red P or else from white P, which lies higher).", "Our list of phases has no other structure of this formula, so none was compared."], "values": {"formation_energy_eV_per_atom": -0.342, "energy_above_hull_meV_per_atom": 68, "cohesive_energy_eV_per_atom": 4.69, "band_gap_eV": 0.0, "states_at_fermi_level_per_eV_per_atom": 0.6, "unenhanced_sommerfeld_coefficient_mJ_per_K2_per_mol_of_atoms": 1.43, "density_g_per_cm3": 8.35, "volume_Å3_per_atom": 10.92, "magnetic_order": "none", "dimensions_of_bonding": 3, "is_polar": false, "nearest_neighbours_Å": {"Ni–P": 2.24, "Ni–Ge": 2.36}, "neighbours": {"Ni1": "2 P at 2.28 Å, 7 Ni (1 at 2.46, 2 at 2.48 and 4 at 2.53 Å) and 2 Ge at 2.61 Å", "Ni2": "2 Ge at 2.36 Å, 8 Ni (2 at 2.44, 2 at 2.48 and 4 at 2.51 Å) and 2 P at 2.60 Å [2 more P at 3.17 Å]", "Ni3": "3 P (2 at 2.24 and 1 at 2.43 Å), 8 Ni at 2.44 to 2.76 Å and 1 Ge at 2.53 Å", "Ge": "12 Ni (4 at 2.36, 4 at 2.53 and 4 at 2.61 Å) [cuboctahedron]", "P": "10 Ni at 2.24 to 2.60 Å"}, "shortest_distances_of_other_pairs_Å": {"Ge–Ge": 3.54}, "lowest_mixture_of_other_formulas": [{"formula": "Ni5GeP", "space_group": "P4/mmm", "share_of_atoms": 0.636, "formation_energy_eV_per_atom": -0.394, "structure_is_from": "Alexandria"}, {"formula": "Ni3P", "space_group": "I-4", "share_of_atoms": 0.364, "formation_energy_eV_per_atom": -0.438, "structure_is_from": "the Materials Project"}], "energy_above_that_mixture_meV_per_atom": 68}, "structure": {"cell": {"a": 3.537, "b": 6.296, "c": 10.792}, "sites": [["Ni", "4g", 0, 0.3046, 0], ["Ni", "4i", 0, 0, 0.1453], ["Ni", "8l", 0, 0.2189, 0.3324], ["Ge", "2b", 0, 0.5, 0.5], ["P", "4j", 0.5, 0, 0.3222]], "relaxed_in": "r²SCAN", "before_relaxation": {"source": "a calculated one from the Alexandria database", "space_group": "Immm", "cell": {"a": 3.581, "b": 6.338, "c": 10.944}, "sites": [["Ni", "4g", 0, 0.3061, 0], ["Ni", "4i", 0, 0, 0.1445], ["Ni", "8l", 0, 0.2176, 0.3325], ["Ge", "2b", 0, 0.5, 0.5], ["P", "4j", 0.5, 0, 0.3212]]}}, "notes_on_the_results": {"notes": ["Through its 2 P, Ni1 shares an edge with 1 Ni, and corners with 16 Ni (Ni–P–Ni 68 to 166°). Through its 2 P, Ni2 shares edges with 2 Ni, and corners with 14 Ni (Ni–P–Ni 60 to 128°). Through its 3 P, Ni3 shares edges with 4 Ni, and corners with 19 Ni (Ni–P–Ni 60 to 174°). That count leaves out Ge.", "No lower state came from starting with parallel or opposed spins. The first, coarse run had moments, which died in the relaxation."]}, "run_times": {"relaxation_and_ground_state": ["The learned potential PET-OMat, first guess at the structure, which DFT may not use (11 atoms): 10 s on 4 vCPUs (AMD EPYC).", "r²SCAN single point, 9 runs (11 atoms): from 6 s (300 k-points, light settings) to 19 s (300 k-points, spin-polarised, light settings) on 4 vCPUs (AMD EPYC), summing to 1.9 min.", "r²SCAN single point, 2 runs (11 atoms, 300 k-points, spin-polarised, light settings): 12 s each on 16 vCPUs (AMD EPYC).", "r²SCAN relaxation, 3 runs (11 atoms): from 11 s to 43 s (both of those: 324 k-points, spin-polarised, 6 steps) on 16 vCPUs, summing to 67 s.", "r²SCAN single point with band energies (11 atoms, 432 k-points, bands at 307 k-points): 14 s on 16 vCPUs (Intel Xeon).", "Together these used 36 vCPU-minutes."]}}